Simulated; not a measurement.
{"formula": "Sc12In3Ga", "space_group": "P4/mmm", "property": "magnetic moments under pressure", "method": {"name": "r²SCAN, from cells of slightly less and more volume with the shape and atoms relaxed, at 0 K", "program": "dft", "known_error": "In our tests of r²SCAN on three strongly magnetic metals, the net moment's fall with pressure was within 12% of the measured one in two of them, but three times too small in YFe₂, and in 29 crystals whose d ln m/d ln V was 1 or more, another meta-GGA found no magnetic order in half, and typically differed by a factor of two in the rest."}, "notes": ["The remaining notes are on the crystal's structure and ground state.", "r²SCAN can give a metal moments that are too large, or that the real one lacks, and can choose the wrong order."], "structure": {"cell": {"a": 4.493, "c": 17.961}, "sites": [["Sc", "1a", 0, 0, 0], ["Sc", "1b", 0, 0, 0.5], ["Sc", "2g", 0, 0, 0.2532], ["Sc", "4i", 0, 0.5, 0.1267], ["Sc", "4i", 0, 0.5, 0.3804], ["In", "1c", 0.5, 0.5, 0], ["In", "2h", 0.5, 0.5, 0.253], ["Ga", "1d", 0.5, 0.5, 0.5]], "relaxed_in": "r²SCAN", "starting_structure": "a calculated one from the Alexandria database"}, "values": {"log_moment_slope_with_log_volume": 0.17, "hydrostatic_bulk_modulus_GPa": 66.0}, "ground_state": {"method": "r²SCAN", "program": "dft", "energy_above_hull_meV_per_atom": 29, "magnetic_order": "ferromagnetic"}, "notes_on_the_results": {"notes": ["With 2% less and more volume (steps of 0.02 in ln V), and the shape and atoms relaxed, in the same magnetic order, the pressure changes by +1.37 and −1.27 GPa, which is a bulk modulus of 66.0 GPa. Each 1% of volume changes a by 0.34% and c by 0.33%.", "The integral of the spin density's size, which is 0.53 μB per atom, changes by −0.36% when squeezed and by +0.34% when stretched, so d ln m/d ln V is 0.17. The net moment changes by −0.009 and +0.007 μB per formula unit."]}, "run_times": {"this_property": ["r²SCAN relaxation in a fixed cell, 5 runs (16 atoms, 256 k-points, spin-polarised): from 29 s (2 steps) to 69 s (3 steps) on 16 vCPUs, summing to 4.3 min."]}}